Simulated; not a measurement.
{"formula": "La5Sn3As", "space_group": "P6_3/mcm", "property": "band gap", "method": {"name": "HSE06, without phonons or spin–orbit coupling, but for the values that name the coupling", "program": "dft", "known_error": "In our tests HSE06 closed several narrow gaps, of up to 0.3 eV, and an optical one of 0.75 eV. A zero can also be false where the real crystal has a lower symmetry."}, "caution": "The crystal's structure or ground state is in some doubt; see the notes after the results.", "values": {"band_gap_eV": 0.0, "band_gap_with_spin_orbit_eV": 0.0}, "structure": {"cell": {"a": 9.617, "c": 7.372}, "sites": [["La", "4d", "1/3", "2/3", 0], ["La", "6g", 0.2432, 0, 0.25], ["Sn", "6g", 0.5988, 0, 0.25], ["As", "2b", 0, 0, 0]], "relaxed_in": "r²SCAN", "starting_structure": "a guess, made by putting other elements into another crystal's structure, and relaxing or resizing it with learned potentials"}, "ground_state": {"method": "r²SCAN", "program": "dft", "energy_above_hull_meV_per_atom": 28, "band_gap_eV": 0.0, "band_gap_with_spin_orbit_eV": 0.0, "magnetic_order": "none"}, "notes_on_the_results": {"notes": ["The valence and conduction bands overlap, by at least 0.07 eV.", "When HSE06 is made self-consistent with spin–orbit coupling, any gap is still under 0.05 eV.", "The remaining notes are on the crystal's structure and ground state.", "The ground state's bands, in r²SCAN, touch or overlap only slightly, and that functional can close a real gap."]}, "run_times": {"this_property": ["HSE06 single point with band energies (18 atoms, 36 k-points, bands at 5 k-points): 50 s on 32 vCPUs (AMD EPYC).", "HSE06+SOC single point with band energies (18 atoms, 36 k-points, bands at 2 k-points): 21 min on 8 vCPUs (AMD EPYC).", "Together these used 3.2 vCPU-hours."]}}